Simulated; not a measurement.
{"formula": "Er2Mn3Si5", "space_group": "P4/mnc", "property": "electric field gradients and quadrupole couplings", "method": {"name": "r²SCAN", "program": "our DFT code", "known_error": "In our tests on 74 crystals, none a known magnet or with a U, 83 quadrupole couplings lay typically 10% from the measured ones, but small ones can be far off, and in four salts with nearly degenerate d orbitals Fe's Mössbauer splittings were mostly 1.6 to 3 times too large."}, "notes": ["The gradients are for atoms at rest. Vzz is the tensor's principal value of largest size. A coupling is the size of eQVzz/h, for the isotope's tabulated quadrupole moment Q (Stone, IAEA, INDC(NDS)-0833, 2021). A site's number counts its element's sites in the structure's order.", "In our tests on five metals of lanthanides with 4f in the core, each relaxed in both codes, our DFT code's and VASP's gradients at atoms other than the lanthanide and Pt differed by up to a quarter, and small ones and their asymmetries by more.", "Any hyperfine field from the 4f moments of Er is left out.", "The remaining notes are on the crystal's structure and ground state.", "Er is calculated as trivalent, with its 4f electrons held in the core, so their moment and levels are left out. Its PAW file is pslibrary's, regenerated with an added f projector that was set by agreement with VASP.", "r²SCAN can give a metal moments that are too large, or that the real one lacks, and can choose the wrong order."], "caution": "Some of these results are doubtful; see the notes after them.", "values": {"sites": {"Er": {"Vzz_1e21_V_per_m2": null}, "Mn1": {"Vzz_1e21_V_per_m2": -2.03, "asymmetry": 0.85, "Vzz_axis": "at right angles to c", "isotope": "55Mn", "quadrupole_coupling_size_MHz": 16.2, "highest_NQR_line_MHz": 4.39}, "Mn2": {"Vzz_1e21_V_per_m2": -3.11, "asymmetry": 0.56, "Vzz_axis": "at right angles to c (towards a neighbouring Si)", "isotope": "55Mn", "quadrupole_coupling_size_MHz": 24.8, "highest_NQR_line_MHz": 7.06}, "Si1": {"Vzz_1e21_V_per_m2": 2.93, "asymmetry": 0.0}, "Si2": {"Vzz_1e21_V_per_m2": 3.32, "asymmetry": 0.34}, "Si3": {"Vzz_1e21_V_per_m2": -4.62, "asymmetry": 0.26}}}, "structure": {"cell": {"a": 10.553, "c": 5.455}, "sites": [["Er", "8h", 0.0742, 0.24, 0], ["Mn", "4d", 0, 0.5, 0.25], ["Mn", "8h", 0.3612, 0.618, 0], ["Si", "4e", 0, 0, 0.2258], ["Si", "8g", 0.1755, 0.6755, 0.25], ["Si", "8h", 0.1827, 0.4785, 0]], "relaxed_in": "r²SCAN", "starting_structure": "a measured one from the Crystallography Open Database"}, "ground_state": {"method": "r²SCAN", "program": "our DFT code", "energy_above_hull_meV_per_atom": 0, "magnetic_order_without_4f_moments": "ferrimagnetic", "kind_of_order_is_decided_in_this_method": false}, "notes_on_the_results": {"notes": ["In 10²¹ V/m², Vzz comes out as +12.9 (asymmetry 0.57) at Er. That isn't given as a value, since the 4f electrons are frozen as a round shell, which leaves out their own gradient.", "By Löwdin's projections, Mn1's d orbitals hold 6.00 electrons, and dxy + dx²−y² − (dxz + dyz)/2 − dz² is −0.09, with z along the axis of Vzz; Mn2's d orbitals hold 5.94 electrons, and dxy + dx²−y² − (dxz + dyz)/2 − dz² is −0.10, with z along the axis of Vzz. These counts move charge from anions to cations, so they compare only between sites with like neighbours, and to about 0.03 electron. A positive imbalance makes Vzz more positive, but uneven p orbitals, which aren't counted, often outweigh it.", "At Si1, Si2 and Si3, a coarser mesh of k-points may change the gradient by up to a quarter, or by 0.04 × 10²¹ V/m² where it is small.", "The gradients are those of the magnetic state, whose order, uneven filling of the orbitals or slight distortion can give a site a gradient or an asymmetry that the structure's symmetry forbids. Where it makes a site's atoms differ, the largest is given. Vzz runs from −3.11 to −2.86 at Mn2, from +10.9 to +12.9 at Er, from +2.23 to +2.93 at Si1 and from −4.62 to −3.97 at Si3. An NQR line leaves out the hyperfine field of that order, which would split it.", "Where the asymmetry is near 1, Vzz's sign and axis say little.", "The remaining notes are on the crystal's structure and ground state.", "Learned potentials relaxed some other structures of this formula and put them higher, and DFT didn't calculate them, so one may still be lower.", "The magnetic order is undecided, since the lowest states are too close to rank with confidence.", "In its magnetic order, a distortion shifts atoms by up to 0.06 Å, which is averaged out in the structure that is given."]}, "run_times": {"this_property": ["Our DFT code, r²SCAN single point with electric field gradients, 2 runs (40 atoms, spin-polarised): 1.8 min (160 k-points) and 2.4 min (80 k-points) on 16 vCPUs (Intel Xeon).", "Our DFT code, r²SCAN single point (40 atoms, 192 k-points, spin-polarised): 3.9 min on 16 vCPUs (Intel Xeon).", "Together these used 2.2 vCPU-hours."]}}